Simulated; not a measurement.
{"formula": "TlHg2MnCl8", "space_group": "P-1", "property": "magnetic ordering temperature, exchange couplings and magnons", "method": {"name": "r²SCAN+U+rVV10 (U = 1.7 eV on Mn) fit to collinear orders' energies, with a classical Monte Carlo", "program": "The DFT code and UppASD 6.0.2", "known_error": "On oxides and fluorides with a U it was mostly too low, and came within a quarter of the measured ordering temperature for 7 of 9 in our first test but only 1 of 11 in a second, where it gave 0.1 to 2 times the measured one, and it was far too high for a ferromagnetic iodide."}, "notes": ["The couplings are from the energies of collinear orders, with the relaxed crystal held. 14 runs were made, in cells of up to 24 atoms. The k-meshes have 16 to 18 points.", "The magnons are from linear spin-wave theory without anisotropy.", "The Curie–Weiss temperature is much rougher than an ordering temperature, and can have the wrong sign where couplings compete.", "A coupling's neighbours are the number of such pairs that an atom of its first site has, on average.", "With the same couplings, quantum spins S would have mean-field and Curie–Weiss temperatures (S + 1)/S times as large as these classical ones.", "With a U the couplings and magnons may still be too strong. Classical spins order too low, which can hide that in the temperature.", "The values leave out spin–orbit coupling.", "The remaining notes are on the crystal's structure and ground state.", "In our tests on five chlorides and bromides, the gap in r²SCAN with a U was up to 1.5 eV too narrow.", "r²SCAN+U+rVV10 can choose the wrong magnetic order, or give one to a crystal that really has none."], "caution": "Some of these results are doubtful; see the notes after them.", "values": {"neel_temperature_K": 2.3, "mean_field_temperature_K": 3.5, "curie_weiss_temperature_K": -4.2, "model_keeps_the_order": true, "magnon_bandwidth_meV": 0.5, "fastest_magnon_speed_km_per_s": 0.45, "slowest_magnon_speed_km_per_s": 0.1, "mean_spins_with_what_they_induce_μB": {"Mn": 4.0}, "chief_couplings": [{"pair": "Mn–Mn", "distance_Å": 6.13, "neighbours": 2, "spins": "parallel", "J_meV": -0.05}, {"pair": "Mn–Mn", "distance_Å": 6.33, "neighbours": 2, "spins": "opposed", "J_meV": -0.11}, {"pair": "Mn–Mn", "distance_Å": 7.88, "neighbours": 2, "spins": "opposed", "J_meV": -0.25}, {"pair": "Mn–Mn", "distance_Å": 8.54, "neighbours": 2, "spins": "opposed", "J_meV": -0.13}]}, "structure": {"cell": {"a": 6.331, "b": 6.133, "c": 8.783, "alpha": 112.89, "beta": 92.53, "gamma": 101.64}, "sites": [["Tl", "1a", 0, 0, 0], ["Hg", "2i", 0.4671, 0.721, 0.2261], ["Mn", "1b", 0, 0, 0.5], ["Cl", "2i", 0.0673, 0.6542, 0.2249], ["Cl", "2i", 0.2325, 0.8938, 0.6596], ["Cl", "2i", 0.2847, 0.2649, 0.4724], ["Cl", "2i", 0.506, 0.2876, 0.0897]], "relaxed_in": "r²SCAN+U+rVV10 (U = 1.7 eV on Mn)", "starting_structure": "a calculated one from the Alexandria database"}, "ground_state": {"method": "r²SCAN+U+rVV10", "program": "dft", "energy_above_hull_meV_per_atom": 65, "magnetic_order": "antiferromagnetic"}, "notes_on_the_results": {"notes": ["They are fitted to E = −Σ J e·e over pairs of unit vectors, so a positive J favours parallel spins. There are 5 couplings, out to 8.8 Å, which take in those of longer bonds. Of the couplings, 1 is too small to tell from none, and taken as none. The fit misses the energies by 0.03 meV per spin, where those energies span 1.0 meV per spin. So large a misfit could hide weak couplings that matter, so the results are rough.", "All of one atom's couplings add up to: Mn +0.91 meV. In such a sum each counts as positive where it favours this order. In the model, parallel spins lie 1.00 meV per spin above this order, with the structure held.", "In the model this order is stable against every small turn, so no spiral, canting or other order lies lower.", "The remaining notes are on the crystal's structure and ground state.", "The crystal's relaxation moved far from the starting structure."]}, "run_times": {"this_property": ["r²SCAN+U+rVV10 single point, 14 runs (24 atoms, spin-polarised): from 13 s (16 k-points) to 27 s (18 k-points) on 16 vCPUs (Intel Xeon), summing to 3.9 min.", "UppASD, classical Heisenberg Monte Carlo temperature scan with the model's ground state and spin waves (2 spins and 8 couplings per cell, supercells of some thousands of spins): 13 s on 16 vCPUs (Intel Xeon).", "Together these used 66 vCPU-minutes."]}}